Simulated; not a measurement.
{"formula": "Sn2O(CN2)", "space_group": "Pccn", "property": "point defect", "of": {"defect": "Sn vacancy"}, "method": {"name": "r²SCAN supercell at one k-point, searched from several starting structures in PBEsol, corrected for its size, and set against HSE06's band edges", "program": "VASP 6.6.1, with our DFT code for the band edges and the permittivity, and pydefect 0.10.1 for the correction"}, "notes": ["Charges from +2 to −2 were calculated, in a supercell of 96 atoms whose images lie 11.1 Å apart. There, at one mean-value k-point, away from Γ, VASP relaxed 31 defect structures with PBEsol, and then, with r²SCAN, the best at each charge that the defect held. A relaxation stops, often at its first step in the second functional, once it is predicted to gain under 4 meV more in the first or 8 meV in the second, and that gain is counted. One that runs out of steps may have up to 50 meV left. The size correction (after Kumagai and Oba) uses a static permittivity of 12 to 69 by axis.", "At a charge of 0 or above, the vacancy's holes can bond the anions around it in many ways. So further starting structures brought those anions together, or moved one towards the empty site. The most promising new structures, if any, were also relaxed in r²SCAN, and count where it finds them clearly lower. A still lower one isn't ruled out.", "The remaining notes are on the crystal's structure and ground state.", "The gap in r²SCAN is typically 20 to 30% too narrow, by our tests."], "caution": "Some of these results are doubtful; see the notes after them.", "structure": {"cell": {"a": 5.46, "b": 13.506, "c": 5.561}, "sites": [["Sn", "8e", 0.0476, 0.1505, 0.4651], ["C", "4a", 0, 0, 0], ["O", "4c", 0.25, 0.25, 0.2504], ["N", "8e", 0.1231, 0.0665, 0.0874]], "relaxed_in": "r²SCAN", "starting_structure": "a calculated one from the Materials Cloud three-dimensional crystals database, as copied in the data set Massive Atomic Diversity"}, "values": {"host_band_gap_eV": 2.0, "stable_charges": [0, -1, -2], "transition_levels": [{"charges": "0/-1", "above_valence_band_eV": 0.01, "below_conduction_band_eV": 1.98, "kind": "shallow acceptor"}, {"charges": "-1/-2", "above_valence_band_eV": 0.05, "below_conduction_band_eV": 1.95, "kind": "shallow acceptor"}], "formation_energy_with_fermi_level_at_valence_band_top_eV": {"0": 2.57, "-1": 2.59, "-2": 2.63}, "formation_energy_with_fermi_level_in_mid_gap_eV": 0.64, "growth_for_these_energies": {"chemical_potentials_from_elements_at_0_K_eV": {"Sn": 0.0}, "in_equilibrium_with": ["the phases into which the crystal would decompose, in its place", "elemental Sn"]}}, "ground_state": {"method": "r²SCAN", "program": "our DFT code", "energy_above_hull_meV_per_atom": 78, "magnetic_order": "none"}, "notes_on_the_results": {"notes": ["Aligned by the mean electrostatic potential, HSE06's valence-band top lies 0.24 eV below r²SCAN's, and its conduction-band bottom 0.19 eV above r²SCAN's, whose gap is 1.56 eV with the supercell's settings. These values leave out spin–orbit coupling, which hardly changes the ground state's gap. Unless it is said below, a deep level stays put while those edges move, so its depth changes by that edge's shift.", "The level (0/−1) is shallow: no deeper state of its hole was found by a search that began in PBEsol, and a hydrogen-like model with a calculated band mass of 0.61 free-electron masses binds it by roughly 0.012 eV. The level (−1/−2) is shallow: no deeper state of its hole was found by a search that began in PBEsol, and a hydrogen-like model with a calculated band mass of 0.61 free-electron masses binds it by roughly 0.046 eV.", "At a charge of −2, its 2 nearest O (at first 2.11 to 2.35 Å away) move by up to 0.3 Å outwards, and its 2 nearest N (at first 2.23 to 2.42 Å away) move about 0.2 Å outwards.", "By these energies the crystal can't form from N₂ and O₂ at 1000 K and 1 bar (−1.03 eV for N and −1.10 eV for O), so, of the growths that its competing phases allow, the one that needs the least of those gases is taken, whether or not it is the best. These energies put the crystal 73 meV per atom above its competing phases of other formulas, so it is taken as level with them, which narrows the chemical potentials' range or fixes them.", "With the Fermi level at the valence-band top, the formation energy is 5.16 eV at a charge of +2 and 5.29 eV at +1. By these runs those charges are never stable, and in a larger cell the defect may not keep them.", "With the Fermi level less than 0.68 eV below the conduction-band bottom its energy is below zero, so it would form until it had pushed the Fermi level back. No growth is in equilibrium with so unstable a crystal. Its own atoms' chemical potentials are on average 0.07 eV higher than those that are used, and one element's may be many times that, which would shift the formation energies, but not the levels."], "on_the_method": {"known_error": "This sort of defect wasn't checked systematically, but donors' levels deeper than 0.1 eV were 0.4 eV from measured ones on average, and anion vacancies' 0.6 eV; formation energies were 0.5 eV off for Schottky and Frenkel pairs, nearly all in halides, and a like calculation of neutral oxygen vacancies was 0.8 eV off."}}, "run_times": {"this_property": ["Our DFT code, r²SCAN single point (24 atoms, 24 k-points): 17 s on 4 vCPUs (AMD EPYC).", "Our DFT code, HSE06 single point with band energies (24 atoms, 24 k-points, bands at 3 k-points): 3.6 min on 16 vCPUs (AMD EPYC).", "Our DFT code, r²SCAN single point with band energies (24 atoms, 64 k-points, bands at 4 k-points): 27 s on 4 vCPUs (AMD EPYC).", "Our DFT code, r²SCAN DFPT Γ-point phonons, permittivity and Born charges with their ground state (24 atoms, 40 k-points, further k-points of its own for the field's response): 1.8 min on 16 vCPUs (AMD EPYC).", "Our DFT code, r²SCAN DFPT Γ-point phonons with their ground state (24 atoms, 168 k-points): 3.5 min on 16 vCPUs (AMD EPYC).", "pydefect, finite-size charge corrections, 27 runs: 2 to 4 s each on 4 vCPUs, summing to 77 s.", "Its runs, timed or not, include those on the perfect crystal, and any on an element, but not those behind its hull of competing phases."]}}